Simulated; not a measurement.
{"formula": "Rb2TaTe3O12", "space_group": "R-3m", "property": "magnetic ground state among collinear orders", "method": {"name": "r²SCAN", "program": "dft", "known_error": "On oxides and halides that come out as metals without a U in our tests, it told rightly whether a magnet has a net moment or is an antiferromagnet in 25 of 44, and gave moments to 32 of 38 that have no magnetic order. Its competing phases and elements may have used any of our builds. Put on one zero, their energies agreed within 0.13 meV per atom in nine of ten, but about one magnetic run in fifty ended in another state."}, "notes": ["The values leave out spin–orbit coupling."], "caution": "Some of these results are doubtful; see the notes after them.", "values": {"magnetic_order": "none", "kind_of_order_is_decided_in_this_method": true, "net_moment_μB_per_formula_unit": 0.0}, "structure": {"cell": {"a": 7.294, "c": 17.896}, "sites": [["Rb", "6c", 0, 0, 0.3729], ["Ta", "3a", 0, 0, 0], ["Te", "9d", 0.5, 0, 0.5], ["O", "18h", 0.1294, 0.8706, 0.9379], ["O", "18h", 0.1301, 0.8699, 0.1898]], "relaxed_in": "r²SCAN", "starting_structure": "a calculated one from the Alexandria database"}, "ground_state": {"method": "r²SCAN", "program": "dft", "energy_above_hull_meV_per_atom": 19}, "notes_on_the_results": {"notes": ["No lower state came from starting with parallel spins.", "The ground state's Fermi level lies about 1.2 eV above a gap of about 1.8 eV, with 1 electron between them for every 18 atoms.", "By the formula's charges, its Te has a partly filled s shell, so in the real crystal those ions may split into two valences and open a gap. In our tests BaBiO₃, SrBiO₃ and BiO₂ were metals with one Bi site, but had gaps in lower forms with two."]}}